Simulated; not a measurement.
{"formula": "Zr11VO24", "space_group": "P1", "property": "surface energy and band edges", "of": {"face": "(1 -2 0)", "terminations": ["6 O, with Zr2O3 at 0.19 Å beneath it as cut", "O, with 5 O at 0.14 Å beneath it as cut"]}, "method": {"name": "r²SCAN+U (U = 1 eV on V) on a slab", "program": "dft"}, "notes": ["The cut breaks 13.7 Zr–O (2.05 to 2.35 Å) and 1.7 V–O (2.19 to 2.32 Å) bonds per nm², for the two new faces together.", "The slab's two sides differ, so its energy and stress are their means, and any pair of numbers is in the order of the terminations.", "With a U, the d or f electrons at a face may have several states, and no other was sought.", "The slab is bare and stoichiometric. A learned potential (PET-OMat) chose its cut.", "The remaining notes are on the crystal's structure and ground state.", "r²SCAN+U can choose the wrong magnetic order, or give one to a crystal that really has none.", "A U can give moments to a compound with one d electron that really has none, as it does the metal SrVO₃, and VO₂, whose ions really pair."], "caution": "Some of these results are doubtful; see the notes after them.", "values": {"mean_surface_energy_J_per_m2": null, "ionisation_energy_eV": null, "electron_affinity_eV": null}, "structure": {"cell": {"a": 6.835, "b": 7.241, "c": 9.508, "alpha": 93.46, "beta": 91.55, "gamma": 115.98}, "sites": [["Zr", "1a", 0, 0, 0], ["Zr", "1a", 0.018, 0.5414, 0.9569], ["Zr", "1a", 0.1313, 0.7771, 0.6467], ["Zr", "1a", 0.1634, 0.3158, 0.598], ["Zr", "1a", 0.3201, 0.6625, 0.3342], ["Zr", "1a", 0.3582, 0.2035, 0.291], ["Zr", "1a", 0.4669, 0.429, 0.975], ["Zr", "1a", 0.6535, 0.3269, 0.6701], ["Zr", "1a", 0.6869, 0.8703, 0.6254], ["Zr", "1a", 0.7953, 0.1084, 0.3061], ["Zr", "1a", 0.8327, 0.6515, 0.2664], ["V", "1a", 0.5311, 0.975, 0.9338], ["O", "1a", 0.0234, 0.4744, 0.7224], ["O", "1a", 0.0295, 0.9896, 0.2237], ["O", "1a", 0.0412, 0.0131, 0.6278], ["O", "1a", 0.065, 0.7137, 0.429], ["O", "1a", 0.0928, 0.6071, 0.1691], ["O", "1a", 0.1229, 0.3113, 0.9755], ["O", "1a", 0.1239, 0.3274, 0.3747], ["O", "1a", 0.0898, 0.8176, 0.8684], ["O", "1a", 0.3631, 0.1315, 0.0457], ["O", "1a", 0.3614, 0.6555, 0.5593], ["O", "1a", 0.3997, 0.3849, 0.7626], ["O", "1a", 0.3912, 0.7131, 0.9545], ["O", "1a", 0.4203, 0.2634, 0.5043], ["O", "1a", 0.445, 0.9673, 0.3042], ["O", "1a", 0.4578, 0.9927, 0.7202], ["O", "1a", 0.4576, 0.4971, 0.2078], ["O", "1a", 0.6901, 0.8108, 0.3881], ["O", "1a", 0.6991, 0.3216, 0.8944], ["O", "1a", 0.7341, 0.0522, 0.09], ["O", "1a", 0.7111, 0.3469, 0.2924], ["O", "1a", 0.7621, 0.9533, 0.84], ["O", "1a", 0.7719, 0.632, 0.6382], ["O", "1a", 0.7868, 0.6613, 0.0436], ["O", "1a", 0.7894, 0.1651, 0.5418]], "relaxed_in": "r²SCAN+U (U = 1 eV on V)", "starting_structure": "a calculated one from the Materials Project", "slab": {"atoms": 180, "thickness_A": 18.0, "surface_cell": {"a": 9.51, "b": 12.35, "gamma": 86.2}}}, "ground_state": {"method": "r²SCAN+U", "program": "dft", "energy_above_hull_meV_per_atom": 21, "magnetic_order": "ferromagnetic", "kind_of_order_is_decided_in_this_method": false}, "notes_on_the_results": {"notes": ["Those differ slightly, which adds to the error of any difference between the runs, and can by itself fail a check.", "As cut, the slab has an electric field inside, from a polar cut or from charge that passes between its sides, and it wasn't relaxed. Another termination of this face needn't have one. Such a field tilts a slab's levels, and makes its energy depend on its thickness. So its figures are unreliable, and none is given as a value.", "The remaining notes are on the crystal's structure and ground state.", "The magnetic order is undecided, since the lowest states are too close to rank with confidence."], "on_the_method": {"known_error": "None applies, since it gives no value."}}, "run_times": {"this_property": ["The learned potential PET-OMat, first guess at the structure, which DFT may not use (36 atoms): 13 s on 4 vCPUs (AMD EPYC).", "The learned potential PET-OMat, screening and relaxations of candidate slabs, 12 runs: from 7 s (at most 96 atoms) to 6.0 min (at most 200 atoms, 12 faces) on 16 vCPUs, summing to 24 min.", "r²SCAN+U single point, 21 runs (spin-polarised): from 26 s (36 atoms, 3×3×3 k-mesh) to 23 min (216 atoms, 6 k-points, cell with vacuum) on 16 vCPUs (AMD EPYC), summing to 2.3 h.", "r²SCAN+U single point, 5 runs (spin-polarised, cell with vacuum): from 24 min (180 atoms, 32 k-points) to 57 min (180 atoms, 30 k-points) on 32 vCPUs, summing to 3.0 h.", "r²SCAN+U relaxation in a fixed cell, 3 runs (spin-polarised): from 84 s (36 atoms, 48 k-points, 6 steps) to 6.2 min (144 atoms, 3 k-points, cell with vacuum, 7 steps) on 16 vCPUs (AMD EPYC), summing to 11 min.", "r²SCAN+U relaxation in a fixed cell (216 atoms, 8 k-points, spin-polarised, cell with vacuum, 7 steps): 25 min on 32 vCPUs (AMD EPYC).", "r²SCAN+U single point with band energies, 2 runs (spin-polarised): 22 s (36 atoms, 18 k-points, bands at 1 k-point) and 19 min (216 atoms, 10 k-points, bands at 11 k-points, cell with vacuum) on 16 vCPUs (AMD EPYC).", "HSE06 single point with band energies (36 atoms, 18 k-points, bands at 2 k-points, spin-polarised): 3.2 min on 16 vCPUs (AMD EPYC).", "HSE06 single point (144 atoms, 3 k-points, spin-polarised, cell with vacuum): 5.4 h on 32 vCPUs (Intel Xeon).", "r²SCAN+U single point, with its SCF unconverged (180 atoms, 6 k-points, spin-polarised, cell with vacuum): 63 min on 32 vCPUs (AMD EPYC).", "r²SCAN+U single point (180 atoms, 6 k-points, spin-polarised, cell with vacuum): 9.3 h on 32 vCPUs (Intel Xeon).", "Together these used 666 vCPU-hours.", "These runs were for 7 cuts of its faces together."]}}